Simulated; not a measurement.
{"formula": "C10H6CuN6O8", "space_group": "P-1", "property": "electric field gradients and quadrupole couplings", "method": {"name": "r²SCAN+rVV10", "program": "dft", "known_error": "In our tests on 74 crystals, none a known magnet or with a U, 83 quadrupole couplings lay typically 10% from the measured ones, but small ones can be far off, and in four salts with nearly degenerate d orbitals Fe's Mössbauer splittings were mostly 1.6 to 3 times too large."}, "notes": ["The gradients are for atoms at rest. Vzz is the tensor's principal value of largest size. A coupling is the size of eQVzz/h, for the isotope's tabulated quadrupole moment Q (Stone, IAEA, INDC(NDS)-0833, 2021). A site's number counts its element's sites in the structure's order.", "The gradients are those of the magnetic state, whose order, uneven filling of the orbitals or slight distortion can give a site a gradient or an asymmetry that the structure's symmetry forbids. Where it makes a site's atoms differ, the largest is given. An NQR line leaves out the hyperfine field of that order, which would split it.", "Our tests had no ²H, and no ¹⁴N in a molecule. Where water or a CH₃, NH₃ or NH₄ group turns, a measured coupling is an average, and can be far smaller.", "The remaining notes are on the crystal's structure and ground state.", "Without a U, the gap in r²SCAN+rVV10 of a compound with moments on an open d shell can be several times too narrow.", "r²SCAN+rVV10 can choose the wrong magnetic order, or give one to a crystal that really has none."], "caution": "Some of these results are doubtful; see the notes after them.", "structure": {"cell": {"a": 7.843, "b": 8.633, "c": 10.803, "alpha": 104.24, "beta": 104.03, "gamma": 106.09}, "sites": [["Cu", "2i", 0.0953, 0.1322, 0.4789], ["C", "2i", 0.2052, 0.8361, 0.4385], ["C", "2i", 0.214, 0.1232, 0.744], ["C", "2i", 0.2486, 0.5021, 0.4723], ["C", "2i", 0.3021, 0.0971, 0.9739], ["C", "2i", 0.3401, 0.758, 0.3941], ["C", "2i", 0.3468, 0.1837, 0.8863], ["C", "2i", 0.3516, 0.6468, 0.947], ["C", "2i", 0.3881, 0.7342, 0.8594], ["C", "2i", 0.4354, 0.1408, 0.0994], ["C", "2i", 0.4809, 0.6835, 0.0731], ["O", "2i", 0.0766, 0.7523, 0.4722], ["O", "2i", 0.0452, 0.5017, 0.8039], ["O", "2i", 0.0843, 0.9801, 0.7067], ["O", "2i", 0.142, 0.4225, 0.9753], ["O", "2i", 0.244, 0.9242, 0.1474], ["O", "2i", 0.2399, 0.9871, 0.4375], ["O", "2i", 0.2471, 0.2174, 0.6735], ["O", "2i", 0.4771, 0.9262, 0.7069], ["N", "2i", 0.1651, 0.5135, 0.9057], ["N", "2i", 0.246, 0.3445, 0.4288], ["N", "2i", 0.3045, 0.3317, 0.32], ["N", "2i", 0.3076, 0.5839, 0.3922], ["N", "2i", 0.3421, 0.4748, 0.2973], ["N", "2i", 0.3964, 0.04, 0.1873], ["H", "2i", 0.1679, -0.0053, 0.9426], ["H", "2i", 0.2066, 0.5556, 0.5555], ["H", "2i", 0.2817, 0.7101, 0.7651], ["H", "2i", 0.3269, 0.7582, 0.2915], ["H", "2i", 0.4458, 0.6134, 0.1396], ["H", "2i", 0.4831, 0.8402, 0.4604]], "relaxed_in": "r²SCAN+rVV10", "starting_structure": "a measured one from the Crystallography Open Database"}, "values": {"sites": {"Cu": {"Vzz_1e21_V_per_m2": -18.3, "asymmetry": 0.03, "Vzz_axis": "towards a neighbouring N", "isotope": "63Cu", "quadrupole_coupling_size_MHz": 97.2, "highest_NQR_line_MHz": 48.6}, "C1": {"Vzz_1e21_V_per_m2": 3.61, "asymmetry": 0.35}, "C2": {"Vzz_1e21_V_per_m2": 3.42, "asymmetry": 0.34}, "C3": {"Vzz_1e21_V_per_m2": -2.45, "asymmetry": 0.39}, "C4": {"Vzz_1e21_V_per_m2": 3.9, "asymmetry": 0.24}, "C5": {"Vzz_1e21_V_per_m2": 4.05, "asymmetry": 0.36}, "C6": {"Vzz_1e21_V_per_m2": 2.39, "asymmetry": 0.36}, "C7": {"Vzz_1e21_V_per_m2": -2.88, "asymmetry": 0.55}, "C8": {"Vzz_1e21_V_per_m2": 3.51, "asymmetry": 0.23}, "C9": {"Vzz_1e21_V_per_m2": -2.88, "asymmetry": 0.59}, "C10": {"Vzz_1e21_V_per_m2": 3.94, "asymmetry": 0.3}, "O1": {"Vzz_1e21_V_per_m2": 9.78, "asymmetry": 0.86, "isotope": "17O", "quadrupole_coupling_size_MHz": 6.05, "highest_NQR_line_MHz": 1.64}, "O2": {"Vzz_1e21_V_per_m2": -22.0, "asymmetry": 0.65, "isotope": "17O", "quadrupole_coupling_size_MHz": 13.6, "highest_NQR_line_MHz": 3.82}, "O3": {"Vzz_1e21_V_per_m2": 10.1, "asymmetry": 0.93, "isotope": "17O", "quadrupole_coupling_size_MHz": 6.26, "highest_NQR_line_MHz": 1.67}, "O4": {"Vzz_1e21_V_per_m2": -22.7, "asymmetry": 0.59, "isotope": "17O", "quadrupole_coupling_size_MHz": 14.1, "highest_NQR_line_MHz": 3.99}, "O5": {"Vzz_1e21_V_per_m2": -22.6, "asymmetry": 0.58, "isotope": "17O", "quadrupole_coupling_size_MHz": 14.0, "highest_NQR_line_MHz": 3.97}, "O6": {"Vzz_1e21_V_per_m2": 10.8, "asymmetry": 0.79, "isotope": "17O", "quadrupole_coupling_size_MHz": 6.68, "highest_NQR_line_MHz": 1.83}, "O7": {"Vzz_1e21_V_per_m2": 10.1, "asymmetry": 0.9, "isotope": "17O", "quadrupole_coupling_size_MHz": 6.24, "highest_NQR_line_MHz": 1.68}, "O8": {"Vzz_1e21_V_per_m2": -22.2, "asymmetry": 0.66, "isotope": "17O", "quadrupole_coupling_size_MHz": 13.7, "highest_NQR_line_MHz": 3.84}, "N1": {"Vzz_1e21_V_per_m2": -2.02, "asymmetry": 0.08, "isotope": "14N", "quadrupole_coupling_size_MHz": 1.0, "highest_NQR_line_MHz": 0.771}, "N2": {"Vzz_1e21_V_per_m2": -7.43, "asymmetry": 0.62, "isotope": "14N", "quadrupole_coupling_size_MHz": 3.67, "highest_NQR_line_MHz": 3.32}, "N3": {"Vzz_1e21_V_per_m2": -9.52, "asymmetry": 0.42, "isotope": "14N", "quadrupole_coupling_size_MHz": 4.7, "highest_NQR_line_MHz": 4.02}, "N4": {"Vzz_1e21_V_per_m2": -5.21, "asymmetry": 0.63, "isotope": "14N", "quadrupole_coupling_size_MHz": 2.58, "highest_NQR_line_MHz": 2.34}, "N5": {"Vzz_1e21_V_per_m2": -9.11, "asymmetry": 0.66, "isotope": "14N", "quadrupole_coupling_size_MHz": 4.5, "highest_NQR_line_MHz": 4.12}, "N6": {"Vzz_1e21_V_per_m2": -2.18, "asymmetry": 0.06, "isotope": "14N", "quadrupole_coupling_size_MHz": 1.08, "highest_NQR_line_MHz": 0.825}, "H1": {"Vzz_1e21_V_per_m2": 2.82, "asymmetry": 0.01, "isotope": "2H", "quadrupole_coupling_size_MHz": 0.195, "highest_NQR_line_MHz": 0.147}, "H2": {"Vzz_1e21_V_per_m2": 2.98, "asymmetry": 0.06, "isotope": "2H", "quadrupole_coupling_size_MHz": 0.206, "highest_NQR_line_MHz": 0.158}, "H3": {"Vzz_1e21_V_per_m2": 2.9, "asymmetry": 0.01, "isotope": "2H", "quadrupole_coupling_size_MHz": 0.2, "highest_NQR_line_MHz": 0.151}, "H4": {"Vzz_1e21_V_per_m2": 2.7, "asymmetry": 0.09, "isotope": "2H", "quadrupole_coupling_size_MHz": 0.187, "highest_NQR_line_MHz": 0.144}, "H5": {"Vzz_1e21_V_per_m2": 2.67, "asymmetry": 0.0, "isotope": "2H", "quadrupole_coupling_size_MHz": 0.185, "highest_NQR_line_MHz": 0.139}, "H6": {"Vzz_1e21_V_per_m2": 2.51, "asymmetry": 0.1, "isotope": "2H", "quadrupole_coupling_size_MHz": 0.173, "highest_NQR_line_MHz": 0.134}}}, "ground_state": {"method": "r²SCAN+rVV10", "program": "dft", "energy_above_hull_meV_per_atom": 438, "magnetic_order": "antiferromagnetic"}, "notes_on_the_results": {"notes": ["By Löwdin's projections, Cu's d orbitals hold 9.28 electrons, and dxy + dx²−y² − (dxz + dyz)/2 − dz² is −0.60, with z along the axis of Vzz. These counts move charge from anions to cations, so they compare only between sites with like neighbours, and to about 0.03 electron. A positive imbalance makes Vzz more positive, but uneven p orbitals, which aren't counted, often outweigh it.", "Where the asymmetry is near 1, Vzz's sign and axis say little.", "The remaining notes are on the crystal's structure and ground state.", "Its volume ends 7% smaller than in the measured structure from which it began. The calculation leaves out thermal and zero-point expansion."]}, "run_times": {"this_property": ["r²SCAN+rVV10 single point with electric field gradients (62 atoms, 75 k-points, spin-polarised): 4.5 min on 16 vCPUs (AMD EPYC).", "r²SCAN+rVV10 single point (62 atoms, 75 k-points, spin-polarised): 5.2 min on 16 vCPUs (AMD EPYC).", "Together these used 2.6 vCPU-hours."]}}